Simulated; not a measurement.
{"fragment": "CH3NHCH2CH2", "formula": "C3H8N", "face": "Ni(111)", "about": "Part of a network of reactions for the thermal atomic layer deposition of Ni on itself. The slab was cut from the crystal at rev-vdW-DF2's lattice (a = 3.497 Å), and is 6.1 Å thick, with its lowest 50% of atoms held. It's a magnet in rev-vdW-DF2, with up to 0.7 μB on an atom, and the learned potentials that proposed its structures take no spin. In rev-vdW-DF2's tests of this slab with Cl, CO and an adatom, a finer k-mesh than the energies' moved an energy of adsorption by up to 0.01 eV (0.8%), a wider cell (where the site was the same) by 0.007 eV (0.4%), and more held layers by 0.01 eV (0.6%), where the percentages are of those energies' mean size. r²SCAN+rVV10 makes the clean slab a stronger magnet than rev-vdW-DF2 does (0.81 μB an atom against 0.65), and can stand apart on it: counted from CH₄ and H₂, it puts a C atom 0.48 eV higher, against at most 0.13 on the pure metals without spin.", "method": "Plane-wave PAW DFT. rev-vdW-DF2 made the structures and vibrations, from starts that learned potentials proposed, and r²SCAN+rVV10, optB88-vdW and RPBE are single points on those structures. optB88-vdW is close kin to rev-vdW-DF2, so their agreement shows little, and RPBE has no dispersion, so it binds large fragments too weakly. A star marks what is adsorbed. Each fragment is alone in its cell on a clean face, where a film that grows is crowded and rough. Energies are electronic, with no zero-point energy unless they say so. The slab is Ni64, with its lowest 32 atoms held, in a cell of 0.85 nm² by 22.5 Å, with a dipole correction. Its k-mesh is 2×2 shifted for structures and 3×3 shifted for energies, which are extrapolated from a Gaussian smearing of 0.2 eV. Each energy had a search for lower electronic states. rev-vdW-DF2's also tested for a magnet, and the other methods have spin only where it found one. Free molecules and solids were relaxed in rev-vdW-DF2 too, in cells and meshes of their own, and each method has one cutoff for them and the slab. Atoms count as bonded within 1.22 times the sum of their covalent radii plus 0.1 Å, and hollows of different stacking aren't told apart. Wavenumbers are with the slab held still, so by the reduced mass the stretch of a bond to one of its atoms is too low, by up to about half where that atom is much the lighter.", "search": "The learned potential PET-MAD relaxed 112 starts, which were made by docking it at random sites. It then tried 64 changes to the lowest. Another learned potential relaxed 144 more starts. DFT relaxed 4 of the proposed structures.", "known_errors": ["Against 9 binding energies of H, O and small molecules on Ru, Rh and Ir, derived from measurements, the mean absolute error was 0.33 eV (29% of the mean size) in rev-vdW-DF2, 0.49 (43%) in r²SCAN+rVV10, 0.33 (29%) in optB88-vdW and 0.29 (25%) in RPBE. In rev-vdW-DF2, all of them were too strong. RPBE's error is mostly that of NH₃ and two alkanes, which it binds too weakly or not at all. In rev-vdW-DF2, 7 differences between them of over 0.2 eV (0.61 on average) were 25% off, and 100% had the right sign. So rev-vdW-DF2 missed our pass mark (0.2 eV and 25%, with differences under 50% off and 85% right in sign). Trends between faces are barely tested. No measured case had a halogen, a precursor or a large ligand, or was on Mo or a compound.", "A random 75 early fragments were searched again, about three times as hard and from another seed. In rev-vdW-DF2 that found a state over 0.1 eV lower (3% of a mean formation energy) in 6 of them, by at most 0.8 eV. The larger ones among them had had about 50 to 65 starts on PET-MAD, where later ones have 112."], "first_starts_that_became_something_else_on_PET-MAD": {"CH3NHCHCH2* + H*": 16}, "formation_energy_eV": {"reaction": "3 CH4(g) + NH3(g) → CH3NHCH2CH2* + 3.5 H2(g)", "rev-vdW-DF2": 1.83, "r²SCAN+rVV10": 2.02, "optB88-vdW": 1.76, "RPBE": 3.49, "range": "1.73 eV, 76% of their mean size (0.26 eV without RPBE)", "signs": "agree"}, "in_rev-vdW-DF2": {"bonded": "C to 1 Ni; N to 1 Ni", "bonds_to_the_slab_Å": {"C1–Ni(s)": [1.96], "N7–Ni(s)": [2.03]}, "own_bonds_Å": {"C1–C4": 1.51, "C4–N7": 1.49, "N7–C9": 1.48}, "bader_charge_e": -0.09, "bader_charges_e": {"C1": -0.15, "C4": 0.31, "N7": -0.94, "C9": 0.29}, "work_function_eV": {"clean": 5.33, "with_it": 4.11}, "d_band_centre_of_the_bonded_atoms_when_clean_eV": -1.46, "moment_of_the_cell_μB": {"clean": 41.45, "with_it": 40.83}, "largest_move_of_a_slab_atom_Å": 0.17, "wavenumbers_cm-1": "72 75 98 193 210 254 305 368 444 460 611 841 889 963 998 1034 1041 1063 1135 1196 1242 1316 1382 1390 1401 1423 1432 1440 2831 2903 2905 2918 2965 2982 3009 3295", "poses_and_their_eV_above_it_on_the_structures_mesh": [["C to 1 Ni; N to 1 Ni", 0.0], ["C to 2 Ni; N to 1 Ni", 0.04], ["C to 2 Ni; N to 1 Ni", 0.05]], "structure_Å": "C1 0.00 0.00 2.10; H2 -0.94 0.47 2.43; H3 0.83 0.65 2.44; C4 0.12 -1.38 2.71; H5 0.20 -1.31 3.82; H6 -0.77 -2.00 2.49; N7 1.30 -2.12 2.20; H8 2.13 -1.53 2.36; C9 1.50 -3.39 2.93; H10 1.57 -3.21 4.02; H11 0.66 -4.06 2.73; H12 2.42 -3.88 2.58; Ni(s) 0.02 -0.04 0.15; Ni(s) 1.28 -2.23 0.17"}, "run_times": ["a search for a fragment's poses with the learned potential PET-MAD (76 atoms): 598 s on 16 vCPUs (Intel Xeon).", "relaxations with a learned potential, and not DFT (76 atoms): 21 s on one shared H100.", "rev-vdW-DF2 relaxation of a slab, 5 runs (64 to 76 atoms): 78 to 322 s each on 16 vCPUs (AMD EPYC, Intel Xeon).", "rev-vdW-DF2 single point on a slab, with a search for lower electronic states, 4 runs (64 to 76 atoms): 145 to 291 s each on 16 vCPUs (AMD EPYC, Intel Xeon).", "r²SCAN+rVV10 single point on a slab, with a search for lower electronic states, 2 runs (64 to 76 atoms): 550 to 1,056 s each on 16 vCPUs (Intel Xeon).", "optB88-vdW single point on a slab, with a search for lower electronic states, 2 runs (64 to 76 atoms): 158 to 236 s each on 16 vCPUs (AMD EPYC).", "RPBE single point on a slab, with a search for lower electronic states, 2 runs (64 to 76 atoms): 159 to 316 s each on 16 vCPUs (AMD EPYC, Intel Xeon).", "rev-vdW-DF2 force constants of an adsorbate by finite differences in the DFT code, 2 runs (76 atoms): 707 to 888 s each on 16 vCPUs (AMD EPYC)."]}